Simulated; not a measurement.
{"formula": "C8H18Cl4N2O4Pt", "space_group": "P2_1/c", "property": "electric field gradients and quadrupole couplings", "method": {"name": "r²SCAN+rVV10", "program": "dft", "known_error": "In our tests on 74 crystals, 83 quadrupole couplings of various elements lay typically 10% from the measured ones, and within 25% four times in five, though small ones can be far off."}, "notes": ["The gradients are for atoms at rest. Vzz is the tensor's principal value of largest size. A coupling is the size of eQVzz/h, for the isotope's tabulated quadrupole moment Q (Stone, IAEA, INDC(NDS)-0833, 2021). A site's number counts its element's sites in the structure's order.", "Spin–orbit coupling is left out, which can move the gradients at and beside Pt. In our tests it moved some heavy elements' by next to nothing, and Bi's in Bi₂Se₃ by over half.", "Our tests had no ²H, and no ¹⁴N in a molecule. Where water or a CH₃, NH₃ or NH₄ group turns, a measured coupling is an average, and can be far smaller.", "The remaining notes are on the crystal's structure and ground state.", "In a crystal of molecules, the gap in r²SCAN+rVV10 was typically 35 to 45% narrower than by G₀W₀ in our tests.", "With spin–orbit coupling a gap in r²SCAN+rVV10 is usually too narrow, so it needn't be nearer the real one than the gap without."], "caution": "Some of these results are doubtful; see the notes after them.", "values": {"sites": {"N": {"Vzz_1e21_V_per_m2": -1.74, "asymmetry": 0.97, "isotope": "14N", "quadrupole_coupling_size_MHz": 0.861, "highest_NQR_line_MHz": 0.855}, "H1": {"Vzz_1e21_V_per_m2": 2.58, "asymmetry": 0.09, "isotope": "2H", "quadrupole_coupling_size_MHz": 0.178, "highest_NQR_line_MHz": 0.138}, "H2": {"Vzz_1e21_V_per_m2": 2.69, "asymmetry": 0.09, "isotope": "2H", "quadrupole_coupling_size_MHz": 0.186, "highest_NQR_line_MHz": 0.144}, "H3": {"Vzz_1e21_V_per_m2": 2.88, "asymmetry": 0.04, "isotope": "2H", "quadrupole_coupling_size_MHz": 0.199, "highest_NQR_line_MHz": 0.151}, "H4": {"Vzz_1e21_V_per_m2": 3.17, "asymmetry": 0.12, "isotope": "2H", "quadrupole_coupling_size_MHz": 0.219, "highest_NQR_line_MHz": 0.171}, "H5": {"Vzz_1e21_V_per_m2": 2.91, "asymmetry": 0.02, "isotope": "2H", "quadrupole_coupling_size_MHz": 0.201, "highest_NQR_line_MHz": 0.152}, "H6": {"Vzz_1e21_V_per_m2": 2.66, "asymmetry": 0.09, "isotope": "2H", "quadrupole_coupling_size_MHz": 0.184, "highest_NQR_line_MHz": 0.142}, "H7": {"Vzz_1e21_V_per_m2": 2.68, "asymmetry": 0.06, "isotope": "2H", "quadrupole_coupling_size_MHz": 0.185, "highest_NQR_line_MHz": 0.142}, "H8": {"Vzz_1e21_V_per_m2": 2.69, "asymmetry": 0.05, "isotope": "2H", "quadrupole_coupling_size_MHz": 0.186, "highest_NQR_line_MHz": 0.142}, "H9": {"Vzz_1e21_V_per_m2": 2.72, "asymmetry": 0.07, "isotope": "2H", "quadrupole_coupling_size_MHz": 0.188, "highest_NQR_line_MHz": 0.144}, "Pt": {"Vzz_1e21_V_per_m2": null}, "C1": {"Vzz_1e21_V_per_m2": 3.99, "asymmetry": 0.39}, "C2": {"Vzz_1e21_V_per_m2": 3.97, "asymmetry": 0.88}, "C3": {"Vzz_1e21_V_per_m2": 4.18, "asymmetry": 0.26}, "C4": {"Vzz_1e21_V_per_m2": 1.03, "asymmetry": 0.77}, "O1": {"Vzz_1e21_V_per_m2": 13.1, "asymmetry": 0.39, "isotope": "17O", "quadrupole_coupling_size_MHz": 8.12, "highest_NQR_line_MHz": 2.37}, "O2": {"Vzz_1e21_V_per_m2": -14.6, "asymmetry": 0.09, "isotope": "17O", "quadrupole_coupling_size_MHz": 9.02, "highest_NQR_line_MHz": 2.7}, "Cl1": {"Vzz_1e21_V_per_m2": 17.6, "asymmetry": 0.13, "Vzz_axis": "towards a neighbouring Pt", "isotope": "35Cl", "quadrupole_coupling_size_MHz": 34.8, "highest_NQR_line_MHz": 17.4}, "Cl2": {"Vzz_1e21_V_per_m2": 20.1, "asymmetry": 0.08, "Vzz_axis": "towards a neighbouring Pt", "isotope": "35Cl", "quadrupole_coupling_size_MHz": 39.7, "highest_NQR_line_MHz": 19.9}}}, "structure": {"cell": {"a": 8.061, "b": 10.069, "c": 10.67, "beta": 125.08}, "sites": [["N", "4e", 0.2317, 0.0812, 0.5285], ["H", "4e", 0.0226, 0.0165, 0.6534], ["H", "4e", 0.1351, 0.6142, 1.0118], ["H", "4e", 0.1773, 0.1772, 0.5095], ["H", "4e", 0.1372, 0.697, 0.3035], ["H", "4e", 0.291, 0.0703, 0.4657], ["H", "4e", 0.3372, 0.0501, 0.759], ["H", "4e", 0.3419, 0.6655, 0.6226], ["H", "4e", 0.4637, 0.2285, 0.2423], ["H", "4e", 0.4789, 0.528, 0.1998], ["Pt", "2a", 0, 0, 0], ["C", "4e", 0.0644, 0.5172, 0.9713], ["C", "4e", 0.3475, 0.698, 0.8207], ["C", "4e", 0.4018, 0.063, 0.6941], ["C", "4e", 0.4557, 0.6798, 0.7453], ["O", "4e", 0.2132, 0.7042, 0.2568], ["O", "4e", 0.3797, 0.6326, 0.9287], ["Cl", "4e", 0.1066, 0.1619, 0.1836], ["Cl", "4e", 0.2214, 0.0867, 0.9491]], "relaxed_in": "r²SCAN+rVV10", "starting_structure": "a measured one from the Crystallography Open Database"}, "ground_state": {"method": "r²SCAN+rVV10", "program": "dft", "energy_above_hull_meV_per_atom": 134, "magnetic_order": "none"}, "notes_on_the_results": {"notes": ["In 10²¹ V/m², Vzz comes out as −12.8 (asymmetry 0.13) at Pt. That isn't given as a value, since it's what is left of large parts that cancel, on which our codes have disagreed.", "By Löwdin's projections, Cl1's p orbital along the axis of Vzz holds 1.63 electrons, and the two across it 1.93 each on average; Cl2's p orbital along the axis of Vzz holds 1.62 electrons, and the two across it 1.95 each on average. These counts move charge from anions to cations, so they compare only between sites with like neighbours, and to about 0.03 electron. In our tests such counts followed large changes of a gradient, but not always those of about 10%.", "Where the asymmetry is near 1, Vzz's sign and axis say little."]}, "run_times": {"this_property": ["r²SCAN+rVV10 single point with electric field gradients (74 atoms, 60 k-points): 46 s on 16 vCPUs (Intel Xeon).", "r²SCAN+rVV10 single point (74 atoms, 60 k-points): 59 s on 16 vCPUs (Intel Xeon).", "Together these used 28 vCPU-minutes."]}}